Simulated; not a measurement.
{"film": "amorphous Ga–Zn oxide (Ga:Zn = 1:1)", "defect": "one added H", "method": "Plane-wave PAW DFT in VASP 6.6.1, with the potentials In_d, Ga_d_GW, Zn, O and H, at 450 eV, in a periodic amorphous cell of about 72 metal atoms, made self-consistent at the one k-point (¼, ¼, ¼). Each run begins with a rough one in PBEsol, which in a charged cell gives a BRMIX warning, as it starts from neutral atoms. Every run is a single point at a structure that r²SCAN relaxed in our DFT code, in a cell that a learned potential had quenched. A defect's structure is a minimum from a search about one site. It needn't be the lowest there, nor its charge the stable one. The cell has one defect for about 100 O, and a uniform background cancels any charge. Its O are matched to the perfect film's by the least movement, which also names any vacant site, and a distance from the defect is from the nearest of that site and its H. r²SCAN and LAK are meta-GGAs, and HSE06 is a screened hybrid. A quadrupole coupling, as NMR sees it, is C_Q = eQV_zz/h, where V_zz is the largest principal value in size of the electric field gradient at the nucleus, with the atoms at rest and no spin. η is that tensor's asymmetry, from 0 to 1, and near 1 the sign of C_Q means little. Q is 2.85783 for ²H, −25.58 for ¹⁷O, 772 for ¹¹⁵In, 107 for ⁷¹Ga and 122 for ⁶⁷Zn, in mb (Pyykkö, Mol. Phys. 116, 1328, 2018), the last good to 8%. The cores are frozen, so their polarisation is left out. The atoms described are any H, any hydroxyl's O, the nearest metal to any H on metal and, where electrons are trapped, the nearby metal or pair of metals whose spheres gain most s electrons in r²SCAN. Beside an H, those must also match the metals that hold the electrons in our DFT code. If that leaves no O or no metal, the most changed one is added, which is that within 4 Å whose 1s level the defect moves most, up or down. In, Ga and Zn count as bonded to O within 2.65, 2.35 and 2.5 Å, and to H within 2.45, 2.2 and 2.25, and H to O within 1.3.", "film's_making": "The film is modelled by 8 cubic, periodic and stoichiometric cells of 162 atoms, with no surface and no hydrogen of their own. A learned potential cooled each from a melt, at 10 K/ps from 1,900 to 700 K, at no pressure. r²SCAN relaxed the cells to zero pressure, though a cube keeps a shear stress of about 1 GPa, and aged them: it put a vacancy (neutral, and +2) or a proton at each O, or a hydride beside each metal atom, relaxed, undid that and relaxed again, and kept any form that was over 0.04 eV lower with no O–O or metal–metal bond. A wider search can still find lower ones. A sputtered or ALD film isn't made so, and its structure may differ.", "known_errors": "Against PySCF's r²SCAN with all electrons in 11 small molecules, the gradients at In, Ga and Zn were on average 10 to 12% too small with the usual potentials, and 2 to 4% with semicore ones, which free the next s and p shells. With either they were about 4% too small at O, and 3% too large at H. In four cells of amorphous InGaZnO₄, semicore potentials raised In's by 10%, Ga's by 9% and Zn's by 4%. No value here is corrected for that. In five defects' cells with the usual potentials, a cutoff of 600 eV or four k-points moved an element's in r²SCAN by under 1% on average. No larger cell was tried, and no second code has repeated a film.", "lab_check": "Against seven measured couplings of Zn, Ga and O in crystalline oxides and hydroxides, r²SCAN's median miss was 20%, which misses our bar of 15%, LAK's 20% and HSE06's 18%. r²SCAN's were 20 to 26% too small at three Ga, 43% at the one Zn, and up to 17% too large at three O. With semicore potentials, which we tried afterwards, its median miss was 18%. We found none at In or H, or in a film.", "series": "Quadrupole couplings: added H atoms in amorphous Ga–Zn oxide (Ga:Zn = 1:1)", "cell": {"name": "cell 1, site 138", "atoms_with_no_defect": "Ga36 Zn36 O90", "side_Å": 12.61, "film's_density_g/cm³": 5.17}, "charge": "+1", "hydrogen_is": "a hydroxyl", "atoms_within_4_Å_of_the_defect_or_described_below,_by_their_numbers_in_this_cell,_xyz_in_Å": "H 162: 0.00 0.00 0.00; O 117: 0.70 0.12 -0.66; O 132: -1.22 0.70 1.80; O 113: -1.85 0.96 -1.06; Ga 13: 2.35 0.20 0.20; Ga 18: -0.33 1.35 -1.96; Ga 15: -2.45 1.41 0.63; O 89: -1.43 -2.33 1.42; Ga 31: -1.51 -0.91 2.61; O 136: 2.59 -0.88 1.69; O 100: 2.54 1.90 0.82; O 76: 0.20 3.01 -1.33; O 149: -2.64 -1.80 -1.28; O 147: 0.28 0.49 -3.53; O 85: 0.15 -2.30 -2.77; Ga 20: -3.38 -0.10 -1.54; Ga 0: 1.56 -1.55 3.10; O 95: -0.02 -0.83 3.72; Zn 70: 2.09 3.11 -0.75; O 138: 3.68 -0.35 -1.00; Zn 59: -0.56 2.12 3.21; Zn 56: -0.49 3.90 0.27; Ga 30: -2.93 -2.66 0.30; Ga 17: 0.93 -3.54 -1.60", "nuclei": [{"nucleus": "²H of atom 162", "is": "a hydroxyl's H", "neighbours_(and_how_many_O_each_metal_has)": "nearest O at 0.972 and 2.28 Å; its O has Ga at 1.87 Å (4 O), Ga at 2.06 Å (5 O)", "C_Q_MHz": {"r²SCAN": 0.278, "LAK": 0.278, "HSE06": 0.279}, "η": {"r²SCAN": 0.1, "LAK": 0.1, "HSE06": 0.1}}, {"nucleus": "¹⁷O of atom 117", "is": "a hydroxyl's O", "neighbours_(and_how_many_O_each_metal_has)": "Ga at 1.87 Å (4 O), Ga at 2.06 Å (5 O); H at 0.972 Å", "from_the_defect_Å": 0.97, "in_the_perfect_film": "Ga at 1.81 Å (4 O), Ga at 1.84 Å (4 O), Zn at 2.16 Å (4 O)", "moved_from_there_Å": 0.75, "in_the_perfect_film_in_r²SCAN": {"C_Q_MHz": 4.68, "η": 0.61}, "C_Q_MHz": {"r²SCAN": 7.25, "LAK": 7.04, "HSE06": 7.39}, "η": {"r²SCAN": 0.69, "LAK": 0.79, "HSE06": 0.67}}, {"nucleus": "⁷¹Ga of atom 18", "is": "the most changed metal within 4 Å", "neighbours": "O at 1.81, 1.86, 1.89, 2.06 and 2.13 Å; nearest metal Ga at 2.78 Å", "from_the_defect_Å": 2.4, "in_the_perfect_film": "O at 1.81, 1.84, 1.85 and 1.89 Å; nearest metal Ga at 3.01 Å", "moved_from_there_Å": 0.59, "in_the_perfect_film_in_r²SCAN": {"C_Q_MHz": 11.9, "η": 0.87}, "C_Q_MHz": {"r²SCAN": 20.7, "LAK": 21.3, "HSE06": 21.5}, "η": {"r²SCAN": 0.25, "LAK": 0.23, "HSE06": 0.24}}], "other_atoms_within_4_Å": {"columns": "the atom (and its neighbours), its distance from the defect in Å, C_Q in MHz in the perfect film in r²SCAN, the same here in r²SCAN, LAK and HSE06, and η here in r²SCAN", "rows": ["O 132 (Ga2Zn) 2.28 4.92 4.22 3.95 4.37 0.28", "O 113 (Ga3) 2.33 5.28 4.96 4.61 5.16 0.47", "Ga 13 (4 O) 2.37 24.6 -8.2 -8.3 -8.6 0.98", "Ga 15 (4 O) 2.90 -16.4 -17.0 -17.1 -18.0 0.74", "O 89 (Ga3) 3.09 5.90 5.70 5.26 5.94 0.09", "Ga 31 (4 O) 3.15 -14.0 -13.7 -13.7 -14.1 0.55", "O 136 (Ga2Zn) 3.21 5.73 6.15 5.76 6.34 0.39", "O 100 (Ga2Zn) 3.28 4.98 5.30 4.85 5.54 0.68", "O 76 (GaZn3, was GaZn2) 3.30 -4.22 3.03 -2.83 3.17 0.97", "O 149 (Ga2Zn) 3.44 5.44 5.33 4.98 5.51 0.48", "O 147 (Ga3) 3.58 5.40 5.44 5.02 5.70 0.60", "O 85 (Ga2Zn) 3.60 6.50 6.60 6.18 6.74 0.40", "Ga 20 (5 O) 3.72 -11.3 -9.7 -9.8 -10.1 0.72", "Ga 0 (4 O) 3.80 12.6 12.0 11.9 12.6 0.58", "O 95 (Ga2Zn) 3.81 6.65 6.58 6.23 6.73 0.40", "Zn 70 (4 O) 3.82 -18.1 -13.3 -13.4 -13.9 0.34", "O 138 (Ga2Zn, was Ga2Zn2) 3.83 -2.71 3.76 3.50 3.93 0.78", "Zn 59 (4 O) 3.88 29.1 -29.9 -30.4 -31.0 0.83", "Zn 56 (4 O) 3.94 30.2 27.3 27.8 28.1 0.89", "Ga 30 (4 O) 3.96 12.3 13.5 13.5 14.0 0.04", "Ga 17 (4 O) 3.99 16.5 14.5 14.5 15.3 0.47"]}, "run_times": ["r²SCAN ground state, with core levels and field gradients, in VASP, 2 runs (162 to 163 atoms): 462 to 800 s each on 16 vCPUs (AMD EPYC, Intel Xeon).", "LAK ground state, with core levels and field gradients, in VASP (163 atoms): 606 s on 16 vCPUs (AMD EPYC).", "HSE06 ground state, with core levels and field gradients, in VASP (163 atoms): 2,094 s on 16 vCPUs (Intel Xeon)."]}